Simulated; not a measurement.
{"formula": "Ca3SiO", "space_group": "Pnma", "property": "point defect", "of": {"defect": "interstitial H"}, "method": {"name": "r²SCAN supercell at one k-point, searched from several starting structures in PBEsol, corrected for its size, and set against HSE06's band edges", "program": "VASP 6.6.1, with our DFT code for the band edges and the permittivity, and pydefect 0.10.1 for the correction", "known_error": "Hydrogen's levels were 0.07 eV from measured ones on average in eight semiconductors; formation energies were 0.5 eV off for Schottky and Frenkel pairs, nearly all in halides, and a like calculation of neutral oxygen vacancies was 0.8 eV off."}, "notes": ["H₂ and O₂ are taken as no richer than at 1000 K and 1 bar, and all else is at 0 K. Steam and hydrogen's other gaseous compounds are counted only as solids at 0 K, so in a crystal that hydrogen reduces easily the true formation energy is higher."], "caution": "Some of these results are doubtful; see the notes after them.", "structure": {"cell": {"a": 6.638, "b": 9.396, "c": 6.656}, "sites": [["Ca", "4c", -0.0016, 0.25, 0.035], ["Ca", "8d", 0.2366, 0.5177, 0.2634], ["Si", "4c", 0.0055, 0.25, 0.5009], ["O", "4a", 0, 0, 0]], "relaxed_in": "r²SCAN", "starting_structure": "a measured one from the Crystallography Open Database"}, "values": {"host_band_gap_eV": 0.61, "stable_charges": [1, -1], "further_charges_may_be_stable": true, "transition_levels": [{"charges": "+1/-1", "above_valence_band_eV": 0.58, "below_conduction_band_eV": 0.04}], "formation_energy_with_fermi_level_at_valence_band_top_eV": {"+1": 0.72, "-1": 1.87}, "formation_energy_with_fermi_level_in_mid_gap_eV": 1.02, "growth_for_these_energies": {"favours_the_defect": "most", "chemical_potentials_from_elements_at_0_K_eV": {"H": -0.74}, "in_equilibrium_with": ["solid CaO from the Materials Project", "solid CaH₂ from the Materials Project", "solid CaSi from the Materials Project"]}}, "ground_state": {"method": "r²SCAN", "program": "our DFT code", "energy_above_hull_meV_per_atom": 0, "magnetic_order": "none"}, "notes_on_the_results": {"notes": ["Charges from +1 to −1 were calculated, in a supercell of 80 atoms whose images lie 13.3 Å apart. There, at one mean-value k-point, away from Γ, VASP relaxed twelve defect structures with PBEsol, and then, with r²SCAN, the best at each charge that the defect held. A relaxation stops, often at its first step in the second functional, once it is predicted to gain under 4 meV more in the first or 8 meV in the second, and that gain is counted. One that runs out of steps may have up to 50 meV left. The size correction (after Kumagai and Oba) uses a static permittivity of 28 to 32 by axis, from our DFT code's perturbation theory with r²SCAN. That functional gives this crystal a direct gap of only 0.33 eV, so the permittivity is a rough one, from a coarse k-mesh that avoids the points of high symmetry.", "Aligned by the mean electrostatic potential, HSE06's valence-band top lies 0.17 eV below r²SCAN's, and its conduction-band bottom 0.11 eV above r²SCAN's, whose gap is 0.33 eV with the supercell's settings. Unless it is said below, a deep level stays put while those edges move, so its depth changes by that edge's shift.", "The level (+1/−1) takes more than one electron at once, but there the charge 0 lies 0.03 eV higher by a hydrogen-like estimate, so near that a negative U isn't shown.", "At a charge of +1, it has 1 Si at 1.60 Å. At a charge of −1, it has 4 Ca at 2.21 to 2.34 Å and 2 Si at 2.60 Å.", "From H₂ gas at 1000 K and 1 bar, whatever else that would form, H⁺ costs 0.69 eV with the Fermi level at the valence-band top.", "The level (+1/−1) lies so near the conduction-band bottom that the charge −1 may not be stable. Only its likeliest places were calculated, so a lower one may have been missed. Only the nearest neighbours are listed, so longer bonds may be left out.", "The remaining notes are on the crystal's structure and ground state.", "In r²SCAN, a gap as narrow as this crystal's is often half the real one, or less."]}, "run_times": {"this_property": ["Our DFT code, r²SCAN single point (20 atoms, 24 k-points): 11 s on 4 vCPUs (AMD EPYC).", "Our DFT code, HSE06 single point (20 atoms, 32 k-points): 1.8 min on 16 vCPUs (AMD EPYC).", "Our DFT code, r²SCAN single point with band energies (20 atoms, 54 k-points, bands at 4 k-points): 20 s on 4 vCPUs (AMD EPYC).", "Our DFT code, r²SCAN DFPT permittivity and Born charges with their ground state (20 atoms, 24 k-points): 2.4 min on 16 vCPUs (AMD EPYC).", "Our DFT code, r²SCAN DFPT Γ-point phonons with their ground state (20 atoms, 24 k-points): 23 min on 16 vCPUs (AMD EPYC).", "pydefect, finite-size charge corrections, 12 runs: 2 to 4 s each on 4 vCPUs (Intel Xeon), summing to 33 s.", "Its runs, timed or not, include those on the perfect crystal, and any on an element, but not those behind its hull of competing phases."]}}